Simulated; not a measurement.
{"formula": "Zr2Rh2Au", "space_group": "P4/mbm", "property": "optical response and colour of a metal", "method": {"name": "r²SCAN", "program": "dft", "known_error": "In our tests on 21 metals, its reflectance near 633 nm missed the measured one by 4 percentage points in the median, but by 19 to 28 in copper, TiN and AuAl₂, and in an earlier test by 38 in VN."}, "notes": ["The spectrum is that of independent particles, without local fields or spin–orbit coupling. The free electrons' damping isn't calculated, but taken as 0.1 eV. The transitions between bands are smeared by 0.1 eV, and their lifetimes, which would smooth peaks and dips, are left out.", "A reflectance is a flat surface's at normal incidence, and the colour is that of its mirror reflection in daylight. They and ε are means over polarisations. The film is free-standing and has that mean ε, and the sunlight is AM1.5G. The sphere is far smaller than the wavelength, and a value for a range is a mean over photon energy. The dip is the lowest clear local minimum from 390 to 750 nm, and its place is only rough.", "r²SCAN puts the filled d bands of Au too high, so any transitions from them begin too low, in a true metal by some tenths of an eV.", "The lowest plasmon is taken as the first energy at which ε₁ rises through zero with an ε₂ under 2, or under 5 if that zero is sharp. The strongest peak of energy loss can lie far higher. Over 8 eV ε₁ often grazes zero, so the plasmon can be many eV wide, and another zero could have counted. Its energy hasn't been tested against measurement."], "values": {"unscreened_plasma_energy_of_free_electrons_eV": 3.69, "least_unscreened_plasma_energy_over_polarisations_eV": 3.59, "polarisation_of_plasmon_and_onset": "none, as they are those of the mean ε", "lowest_plasmon_eV": 12.05, "interband_onset_eV": null, "reflectance_percent": {"450 nm": 49, "550 nm": 46, "633 nm": 49, "650 nm": 49}, "permittivity_at_633_nm": {"ε1": 2.0, "ε2": 17}, "dip_in_reflectance": {"wavelength_nm": 540, "reflectance_percent": 46}, "interband_ε2": {"0.5 eV": 100, "0.75 eV": 57, "1 eV": 38, "1.25 eV": 24, "1.5 eV": 20, "2 eV": 17, "3 eV": 18, "5 eV": 12}, "colour_CIELAB": {"L*": 74, "a*": 2, "b*": -2, "C*": 3}, "sunlight_absorbed_by_an_opaque_piece_percent": 43, "daylight_through_a_10_nm_film_percent": 27, "width_of_hyperbolic_range_eV": 0.0, "absorption_of_a_small_sphere_in_water_um2_per_um3": {"400 to 700 nm": 12, "700 to 1350 nm": 6.0}, "mean_interband_ε2_from_800_to_2500_nm": 44}, "structure": {"cell": {"a": 7.409, "c": 3.266}, "sites": [["Zr", "4g", 0.1672, 0.6672, 0], ["Rh", "4h", 0.3649, 0.8649, 0.5], ["Au", "2b", 0, 0, 0.5]], "relaxed_in": "r²SCAN", "starting_structure": "a calculated one from the Alexandria database"}, "ground_state": {"method": "r²SCAN", "program": "dft", "energy_above_hull_meV_per_atom": 40, "magnetic_order": "none"}, "notes_on_the_results": {"notes": ["The free electrons' plasma energy is 3.69 eV (3.7 across c and 3.6 along c). The mean ε₁ first rises through zero at 1.51 eV, but with an ε₂ of 21 that is too damped to count as a plasmon. The lowest zero that is sharp, or has little loss, is the plasmon at 12.05 eV.", "The mean ε₂ of the transitions between bands is already over 1 at 0.3 eV, the lowest energy that is looked at, so no onset is given. A clear window, in which it stays under 1 just above the plasmon, is looked for only where the plasmon lies under 5 eV.", "At 633 nm, by axis, ε is 2.9 + 14i across c and 0.05 + 22i along c. Depending on the polarisation, it reflects 45% across c and 55% along c, a contrast of 10 points.", "The absorption of a small sphere of it in water has no strong, clear peak between 0.5 and 5 eV, but rises to 40 μm² per μm³ by 5 eV. The sphere's plasmon needs ε₁ near −3.5 and a small ε₂.", "From 3.02 eV to 3.78 eV, ε₁ is negative for one polarisation and positive for another, and that is the widest of several such stretches. But to count as hyperbolic it has to be larger in size than ε₂ in both, and no such range is 0.05 eV wide. Within that stretch it comes nearest at 3.24 eV, where ε is 4.3 + 17i across c and −2.9 + 18i along c."]}, "run_times": {"this_property": ["r²SCAN single point with independent-particle optics (10 atoms, 350 k-points, 175-point k-mesh for the optics, 173 bands, k·p interpolation between the k-points): 2.1 min on 4 vCPUs (Intel Xeon)."]}}